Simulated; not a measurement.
{"formula": "BaPt2Sn2", "space_group": "P4/nmm", "property": "relaxed structure and formation energy", "method": {"name": "r²SCAN", "program": "our DFT code", "known_error": "On alloys and other crystals with few anions or none in our tests, it missed measured formation enthalpies by 0.05 eV per atom and volumes by 1.5% on average. Its competing phases and elements may have used any of our builds. Put on one zero, their energies agreed within 0.13 meV per atom in nine of ten, but about one magnetic run in fifty ended in another state."}, "notes": ["A learned potential took the relaxation's first steps, and DFT finished it. No distortion of lower symmetry was looked for, except any that an order of spins or orbitals brings, so the crystal may be unstable against one.", "The values with spin–orbit coupling rest on a further run, with no atom moved. All the others leave it out. In our tests on six compounds, our DFT code and VASP differed by 0.01 eV per atom on average in the coupling's effect on the formation energy.", "The hull is built from a list of measured and predicted phases of these elements, in the same method. Most of those were relaxed by a learned potential and then loosely by DFT, which in a few left the potential's cell as it was.", "In our tests the cohesive energies of 22 transition metals missed by 0.4 eV per atom on average, and a compound carries its elements' errors in proportion.", "The states at the Fermi level are averaged over about 0.1 eV.", "A label such as Pt1 counts that element's sites, in the structure's order.", "The formation energy is relative to bcc Ba, fcc Pt and grey Sn.", "r²SCAN puts grey tin, the reference for Sn, about 0.1 eV per atom too far below white tin, the metal (against the real difference in Mehl et al., arXiv:2010.07168). So a metal's formation energy can be about 0.1 eV too high for each Sn atom, as our fit to measured intermetallics also finds, with a wide scatter. That changes its energy above the hull only where elemental Sn is a competing phase."], "caution": "Some of these results are doubtful; see the notes after them.", "structure": {"origin_choice": 2, "cell": {"a": 4.769, "c": 10.679}, "sites": [["Ba", "2c", 0.25, 0.25, 0.2464], ["Pt", "2a", 0.75, 0.25, 0], ["Pt", "2c", 0.25, 0.25, 0.6245], ["Sn", "2b", 0.75, 0.25, 0.5], ["Sn", "2c", 0.25, 0.25, 0.8801]], "relaxed_in": "r²SCAN", "before_relaxation": {"source": "a calculated one from the Open Quantum Materials Database", "space_group": "P4/nmm", "origin_choice": 2, "cell": {"a": 4.817, "c": 10.687}, "sites": [["Ba", "2c", 0.25, 0.25, 0.2448], ["Pt", "2a", 0.75, 0.25, 0], ["Pt", "2c", 0.25, 0.25, 0.6248], ["Sn", "2b", 0.75, 0.25, 0.5], ["Sn", "2c", 0.25, 0.25, 0.8807]]}}, "values": {"formation_energy_eV_per_atom": -0.858, "energy_above_hull_meV_per_atom": 11, "cohesive_energy_eV_per_atom": 4.84, "band_gap_eV": 0.0, "states_at_fermi_level_per_eV_per_atom": 0.47, "unenhanced_sommerfeld_coefficient_mJ_per_K2_per_mol_of_atoms": 1.12, "density_g_per_cm3": 10.46, "volume_Å3_per_atom": 24.28, "magnetic_order": "none", "formation_energy_with_spin_orbit_eV_per_atom": -0.826, "band_gap_with_spin_orbit_eV": 0.0, "states_at_fermi_level_with_spin_orbit_per_eV_per_atom": 0.47, "dimensions_of_bonding": 3, "is_polar": false, "nearest_neighbours_Å": {"Pt–Sn": 2.71, "Ba–Pt": 3.55}, "neighbours": {"Ba": "8 Pt (4 at 3.55 and 4 at 3.64 Å) and 8 Sn (4 at 3.61 and 4 at 3.63 Å) [1 more Sn at 3.91 Å]", "Pt1": "4 Sn at 2.71 Å, 4 Pt at 3.37 Å and 4 Ba at 3.55 Å", "Pt2": "5 Sn at 2.73 Å and 4 Ba at 3.64 Å", "Sn1": "4 Pt at 2.73 Å, 4 Sn at 3.37 Å and 4 Ba at 3.61 Å", "Sn2": "5 Pt (4 at 2.71 and 1 at 2.73 Å) and 4 Ba at 3.63 Å [1 more Ba at 3.91 Å]"}, "lowest_mixture_of_other_formulas": [{"formula": "BaPtSn", "space_group": "P2_13", "share_of_atoms": 0.6, "formation_energy_eV_per_atom": -0.963, "structure_is_by_analogy": true}, {"formula": "PtSn", "space_group": "P6_3/mmc", "share_of_atoms": 0.4, "formation_energy_eV_per_atom": -0.607, "structure_is_from": "the Materials Project"}], "energy_above_that_mixture_meV_per_atom": -38}, "notes_on_the_results": {"notes": ["The crystal lies 11 meV per atom above another structure of this formula, one from OQMD in space group P2_1/m. That structure has a formation energy of −0.869 eV per atom and 24.2 Å³ per atom, and is listed with 10 atoms in its primitive cell. On its own mesh of k-points, that structure's gap is zero in r²SCAN.", "No lower state came from starting with parallel spins."]}, "run_times": {"relaxation_and_ground_state": ["The learned potential PET-MAD, first guess at the structure, which DFT may not use (10 atoms): 11 s on 4 vCPUs (AMD EPYC).", "Our DFT code, r²SCAN single point, 5 runs (10 atoms): from 12 s (128 k-points, light settings) to 25 s (384 k-points) on 4 vCPUs (AMD EPYC), summing to 89 s.", "Our DFT code, r²SCAN relaxation (10 atoms, 192 k-points, 5 steps): 9 s on 16 vCPUs (AMD EPYC).", "Our DFT code, r²SCAN single point with band energies (10 atoms, 192 k-points, bands at 93 k-points): 15 s on 16 vCPUs (AMD EPYC).", "Our DFT code, r²SCAN single point with density of states (10 atoms, 72 k-points, 576-point k-mesh for the density of states): 26 s on 4 vCPUs (AMD EPYC).", "Our DFT code, r²SCAN+SOC single point with density of states (10 atoms, 72 k-points, 576-point k-mesh for the density of states): 38 s on 16 vCPUs (AMD EPYC).", "Together these used 25 vCPU-minutes."]}}